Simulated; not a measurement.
{"material": "amorphous SiO₂/largely crystalline HfO₂ with an oxide layer of 50% Ho and 50% W", "family": "dipole layers between amorphous silica and largely crystalline hafnia", "design": {"dopant": "W", "codopant": "Ho", "share": 50}, "added_cations_1e14_per_cm2": {"Ho": 3.63, "W": 3.63}, "method": "Learned potentials made this structure. NEP89 quenched the two films, and PET-MAD relaxed them, and then, with every mass set to 25 u, melted the middle of the stack at 5000 K, held it at 3200 K for 4.5 ps, cooled it to 1400 K in 9 ps and then to 100 K, and relaxed it. r²SCAN in our DFT code at 500 eV (PAW, Γ point, dipole correction) then relaxed it for up to 12 steps, towards 0.12 eV/Å. Atoms tagged 0 stayed where the potentials put them, and those tagged 2 moved as one body. The undoped stacks' and crystalline oxides' values were calculated beforehand in our DFT code, with the same PAW files. A threshold shift is the vacuum step of a blank, which is the same stack with a layer of HfO₂, less this stack's. The learned potential is poor for open 4f shells, so it melted Y in place of Ho, and only the DFT relaxation tells the two apart. There Ho is trivalent, with its 4f electrons held in the core, so their levels are left out of the gap.", "check_against_measurements": "This method missed its check: for six elements, differences between mean shifts were 0.32 V off, where 0.25 was allowed and predicting no change gives 0.44. That supports a large change's direction, and not its size. The other quantities are unchecked. No measured shift was compared for Ho. No measured shift was compared for W.", "limits": "There is no silicon channel, gate metal or fixed charge, and the layer was put at the interface by hand. The potentials have no explicit long-range electrostatics. PET-MAD's energies favour large dipoles more than r²SCAN's do, so it probably exaggerates differences between layers. The slab's free faces can set its gap. The melt's height is fixed by an assumed volume for each oxide, which the added thickness mostly repeats.", "note": "This is one small glass. Its step scatters from glass to glass by 0.6 to 1.2 V, depending on the layer, so only the mean of many is a prediction. A state's shares are as our DFT code divides it among the atoms, and another division would give other shares.", "caution": "Some of these results are doubtful; see the notes after them.", "zero_of_the_shifts": "The blank only adds HfO₂ to HfO₂, which should shift nothing, yet its vacuum step lies 0.26 ± 0.05 V from that of the stack with no layer, for an unknown cause. So the zero of these shifts is unsure by about that much, and those from the blank were mostly more negative than the measured ones. This layer's mean shift is negative from the blank and positive from the stack with no layer, so the calculation doesn't show which way it moves a threshold.", "threshold_shift_of_all_cells_V": {"mean": -0.226, "standard_error": 0.082, "cells": 126, "mean_from_the_stack_with_no_layer": 0.037}, "r2SCAN": {"vacuum_step_hafnia_less_silica_eV": -0.681, "slab_gap_eV": 3.178, "highest_filled_state_shares": {"Si": 0.0, "O": 0.95, "Hf": 0.05, "W": 0.0, "Ho": 0.0}, "lowest_empty_state_shares": {"Si": 0.0, "O": 0.39, "Hf": 0.07, "W": 0.54, "Ho": 0.0}, "threshold_shift_V": -1.185, "largest_force_left_eV_per_angstrom": 0.991, "dopants": {"Ho": {"effective_coordination_number": 5.21, "oxygen_bond_angstrom": 2.223, "share_of_its_oxygens_on_Si": 0.33, "share_of_its_oxygens_on_Hf": 0.43}, "W": {"effective_coordination_number": 4.54, "oxygen_bond_angstrom": 1.847, "share_of_its_oxygens_on_Si": 0.11, "share_of_its_oxygens_on_Hf": 0.53}}, "Si_O_Si_bridges": 44, "oxygens_on_one_Si": 8, "O_O_bonds": 0}, "structure_from_the_learned_potentials": {"cell_angstrom": [10.5, 10.5, 30.0], "elements": "Si O O O O Si O Si O O O O O O O O Si O O O O Si Si O Si Si Si Si O O O O O O O O O Si O O O Si Si O O O Si O Si Si Si Si O O Si O O O O O O O Si Si O O Si Si O Si O O O O O O O Hf O O O O O O Hf Hf Hf Hf Hf Hf Hf O O Hf Hf Hf Hf Hf Hf Hf Hf Hf Hf O O O O O Hf O O O Hf O O Hf O O O O O O O O O O O O O Hf O O Hf O O O O O Hf O O O O O O O W O O O Ho W Ho Ho Ho O O O O O O O O W O O W O O O", "tags": "00000110011001011111111110001000100000011011111001110100100101001111111022111212111212111222212111111221221221112122111222122212221122221112211211111111111111111111111111", "positions_angstrom": [[9.438, 1.567, 7.369], [3.667, 6.087, 7.529], [10.252, 8.343, 5.749], [7.912, 2.169, 7.522], [0.241, 3.894, 8.65], [1.093, 8.049, 11.958], [5.21, 1.209, 14.485], [0.986, 3.529, 7.277], [6.335, 0.138, 7.284], [8.503, 7.053, 12.906], [4.619, 10.184, 10.306], [3.45, 8.221, 9.052], [4.907, 9.695, 5.392], [1.21, 1.732, 11.046], [9.073, 8.654, 8.248], [1.103, 3.662, 12.779], [1.618, 5.114, 12.091], [7.286, 0.307, 10.57], [1.296, 5.193, 10.502], [4.465, 9.891, 12.817], [2.662, 8.405, 11.509], [6.412, 6.912, 10.588], [8.442, 0.45, 11.754], [1.049, 6.547, 12.663], [10.311, 5.037, 9.758], [6.342, 1.71, 7.639], [2.511, 9.424, 8.462], [1.383, 8.343, 5.952], [0.84, 9.121, 13.155], [2.467, 2.821, 7.399], [5.47, 8.047, 7.332], [5.261, 2.635, 6.823], [6.844, 5.67, 11.529], [9.355, 0.16, 6.589], [1.267, 4.969, 6.603], [10.402, 2.577, 6.513], [9.43, 6.233, 8.989], [3.481, 10.419, 5.804], [10.253, 1.352, 8.763], [1.658, 10.21, 9.574], [5.492, 6.44, 9.365], [2.72, 5.62, 6.282], [4.566, 1.054, 13.044], [9.351, 4.901, 11.102], [5.757, 1.838, 9.157], [5.394, 7.933, 11.439], [1.599, 2.083, 12.562], [7.583, 8.795, 6.004], [6.082, 9.27, 6.468], [5.792, 0.875, 10.439], [4.153, 9.062, 11.417], [9.254, 7.742, 9.582], [2.229, 6.995, 5.518], [9.799, 10.435, 10.922], [9.071, 9.065, 6.66], [2.196, 9.582, 5.233], [0.806, 1.205, 13.724], [1.453, 8.596, 7.558], [3.56, 4.339, 5.616], [7.752, 7.772, 10.258], [3.37, 10.364, 7.444], [0.017, 7.956, 10.677], [4.518, 7.212, 8.341], [3.714, 2.834, 6.302], [7.952, 9.982, 12.937], [8.565, 4.683, 13.584], [1.023, 10.155, 14.421], [8.347, 5.561, 12.25], [3.138, 1.812, 12.906], [0.434, 0.681, 10.06], [5.429, 1.653, 11.817], [3.457, 1.497, 5.373], [0.258, 9.807, 22.74], [3.762, 2.033, 22.948], [2.682, 5.292, 15.568], [7.767, 4.985, 16.422], [5.561, 3.356, 21.082], [7.261, 0.561, 24.329], [8.837, 3.392, 21.201], [7.257, 9.807, 22.742], [7.367, 3.61, 19.061], [0.589, 6.707, 15.983], [2.106, 3.385, 20.979], [5.509, 6.968, 24.76], [7.266, 4.894, 20.728], [3.76, 0.56, 24.327], [1.963, 2.31, 19.124], [8.822, 2.11, 19.587], [6.505, 8.18, 16.96], [2.009, 8.398, 23.224], [9.01, 3.152, 23.244], [9.008, 4.526, 24.714], [2.01, 1.711, 24.764], [9.008, 7.285, 19.113], [5.509, 8.398, 23.224], [0.215, 9.706, 20.614], [5.45, 2.428, 19.154], [6.44, 1.344, 16.018], [9.292, 9.797, 17.129], [3.942, 4.995, 20.698], [7.297, 9.805, 20.594], [7.258, 5.818, 24.339], [3.758, 5.818, 24.338], [9.105, 0.532, 20.777], [9.008, 6.967, 24.76], [5.508, 9.772, 24.691], [8.934, 8.462, 20.995], [2.007, 4.526, 24.713], [5.51, 3.15, 23.245], [7.398, 8.753, 18.851], [2.446, 10.065, 15.23], [6.848, 1.069, 19.673], [0.259, 5.817, 24.337], [5.467, 6.291, 17.015], [3.757, 4.558, 22.759], [0.26, 0.561, 24.328], [5.968, 3.083, 17.094], [5.233, 4.48, 14.525], [0.064, 5.78, 18.411], [0.258, 4.559, 22.758], [5.509, 4.526, 24.713], [7.26, 4.56, 22.758], [1.888, 8.688, 21.131], [0.259, 2.036, 22.949], [9.012, 9.77, 24.692], [2.008, 6.967, 24.758], [4.892, 0.877, 17.48], [3.759, 7.281, 22.943], [0.258, 7.281, 22.941], [9.009, 8.397, 23.225], [4.834, 9.137, 16.278], [9.158, 5.872, 20.616], [2.011, 3.15, 23.244], [9.01, 1.71, 24.766], [7.259, 7.281, 22.942], [7.261, 2.036, 22.95], [2.327, 1.202, 17.361], [7.28, 6.051, 18.852], [0.473, 4.798, 20.56], [5.512, 1.71, 24.767], [2.01, 9.773, 24.693], [3.099, 9.31, 18.298], [10.275, 8.901, 18.758], [3.754, 9.806, 22.74], [7.089, 7.53, 15.197], [5.502, 9.073, 21.022], [1.009, 5.181, 16.882], [10.331, 9.966, 15.466], [2.116, 4.098, 17.894], [7.346, 10.052, 16.453], [9.421, 2.77, 14.097], [3.91, 5.532, 14.258], [6.653, 8.41, 13.386], [3.53, 9.952, 20.508], [8.985, 6.414, 15.14], [0.092, 3.146, 19.333], [8.768, 1.924, 12.265], [9.299, 1.033, 17.97], [1.408, 0.618, 20.008], [3.794, 1.59, 19.785], [4.79, 4.411, 18.889], [8.703, 7.693, 17.053], [2.136, 5.87, 20.477], [6.448, 4.885, 17.578], [4.551, 7.151, 14.042], [10.458, 4.109, 15.96], [3.453, 10.307, 16.906], [8.063, 2.065, 15.426], [5.577, 6.008, 21.025], [3.184, 5.093, 12.554]]}, "structure_after_r2SCAN": {"cell_angstrom": [10.5, 10.5, 30.0], "elements": "Si O O O O Si O Si O O O O O O O O Si O O O O Si Si O Si Si Si Si O O O O O O O O O Si O O O Si Si O O O Si O Si Si Si Si O O Si O O O O O O O Si Si O O Si Si O Si O O O O O O O Hf O O O O O O Hf Hf Hf Hf Hf Hf Hf O O Hf Hf Hf Hf Hf Hf Hf Hf Hf Hf O O O O O Hf O O O Hf O O Hf O O O O O O O O O O O O O Hf O O Hf O O O O O Hf O O O O O O O W O O O Ho W Ho Ho Ho O O O O O O O O W O O W O O O", "tags": "00000110011001011111111110001000100000011011111001110100100101001111111022111212111212111222212111111221221221112122111222122212221122221112211211111111111111111111111111", "positions_angstrom": [[9.438, 1.567, 7.369], [3.667, 6.087, 7.529], [10.252, 8.343, 5.749], [7.912, 2.169, 7.522], [0.241, 3.894, 8.65], [1.043, 8.009, 11.928], [4.981, 1.059, 14.563], [0.986, 3.529, 7.277], [6.335, 0.138, 7.284], [8.44, 6.985, 12.836], [4.547, 10.164, 10.308], [3.45, 8.221, 9.052], [4.907, 9.695, 5.392], [1.157, 1.71, 11.021], [9.073, 8.654, 8.248], [1.029, 3.652, 12.735], [1.571, 5.111, 12.089], [7.21, 0.193, 10.493], [1.279, 5.203, 10.494], [4.401, 9.848, 12.813], [2.627, 8.354, 11.51], [6.397, 6.935, 10.589], [8.415, 0.367, 11.615], [0.974, 6.526, 12.664], [10.3, 5.035, 9.746], [6.342, 1.71, 7.639], [2.511, 9.424, 8.462], [1.383, 8.343, 5.952], [0.686, 9.124, 13.042], [2.467, 2.821, 7.399], [5.47, 8.047, 7.332], [5.261, 2.635, 6.823], [6.795, 5.611, 11.406], [9.355, 0.16, 6.589], [1.267, 4.969, 6.603], [10.402, 2.577, 6.513], [9.43, 6.233, 8.989], [3.481, 10.419, 5.804], [10.253, 1.352, 8.763], [1.665, 10.204, 9.57], [5.468, 6.46, 9.374], [2.72, 5.62, 6.282], [4.478, 1.006, 13.058], [9.325, 4.848, 11.054], [5.736, 1.816, 9.159], [5.415, 7.957, 11.466], [1.544, 2.081, 12.528], [7.583, 8.795, 6.004], [6.082, 9.27, 6.468], [5.74, 0.83, 10.434], [4.116, 9.018, 11.418], [9.242, 7.737, 9.574], [2.229, 6.995, 5.518], [9.765, 10.34, 10.8], [9.071, 9.065, 6.66], [2.196, 9.582, 5.233], [0.692, 1.206, 13.647], [1.453, 8.596, 7.558], [3.56, 4.339, 5.616], [7.739, 7.768, 10.23], [3.37, 10.364, 7.444], [0.02, 7.916, 10.628], [4.518, 7.212, 8.341], [3.714, 2.834, 6.302], [8.019, 9.914, 12.833], [8.37, 4.569, 13.426], [0.833, 10.143, 14.302], [8.262, 5.519, 12.138], [3.076, 1.804, 12.861], [0.419, 0.65, 10.037], [5.414, 1.564, 11.854], [3.457, 1.497, 5.373], [-0.178, 9.747, 22.345], [3.326, 1.973, 22.553], [2.448, 5.208, 15.45], [7.449, 4.773, 16.183], [5.124, 3.351, 20.724], [6.825, 0.501, 23.934], [8.457, 3.312, 20.797], [6.82, 9.747, 22.347], [6.951, 3.626, 18.734], [0.358, 6.748, 15.83], [1.622, 3.292, 20.596], [5.072, 6.908, 24.365], [6.714, 4.895, 20.366], [3.324, 0.499, 23.933], [1.6, 2.217, 18.743], [8.373, 2.061, 19.228], [6.173, 7.784, 16.695], [1.573, 8.338, 22.83], [8.573, 3.091, 22.849], [8.571, 4.465, 24.319], [1.574, 1.651, 24.369], [8.64, 7.182, 18.762], [5.073, 8.338, 22.829], [-0.165, 9.62, 20.233], [5.043, 2.32, 18.857], [6.439, 1.095, 15.952], [8.832, 9.612, 16.797], [3.433, 4.918, 20.3], [6.894, 9.74, 20.208], [6.822, 5.758, 23.944], [3.322, 5.758, 23.944], [8.752, 0.445, 20.291], [8.572, 6.907, 24.365], [5.071, 9.712, 24.296], [8.528, 8.38, 20.609], [1.571, 4.465, 24.318], [5.074, 3.09, 22.85], [7.103, 8.793, 18.387], [2.282, 9.979, 15.015], [6.409, 1.099, 19.616], [-0.178, 5.757, 23.943], [4.944, 5.976, 16.398], [3.321, 4.498, 22.364], [-0.176, 0.501, 23.933], [5.657, 2.87, 16.817], [5.135, 4.363, 14.298], [-0.303, 5.721, 18.136], [-0.178, 4.499, 22.363], [5.072, 4.466, 24.318], [6.823, 4.5, 22.363], [1.509, 8.633, 20.745], [-0.177, 1.976, 22.554], [8.576, 9.71, 24.298], [1.572, 6.907, 24.363], [4.776, 0.582, 17.416], [3.323, 7.221, 22.548], [-0.178, 7.221, 22.546], [8.573, 8.337, 22.83], [4.525, 8.835, 16.191], [8.631, 5.757, 20.196], [1.575, 3.09, 22.85], [8.574, 1.65, 24.371], [6.822, 7.221, 22.547], [6.825, 1.976, 22.555], [2.266, 1.243, 17.019], [6.695, 6.163, 18.312], [-0.0, 4.654, 20.13], [5.076, 1.65, 24.372], [1.574, 9.712, 24.298], [2.622, 9.263, 17.991], [9.88, 8.832, 18.393], [3.318, 9.746, 22.345], [6.798, 7.101, 14.958], [5.096, 9.0, 20.591], [0.792, 5.189, 16.606], [10.151, 10.015, 15.373], [1.766, 4.129, 17.803], [7.03, 9.583, 15.682], [9.29, 2.709, 13.841], [3.864, 5.518, 14.277], [6.559, 8.568, 13.496], [3.142, 9.903, 20.149], [8.763, 6.19, 14.957], [-0.35, 2.953, 18.839], [8.733, 1.878, 12.004], [8.114, 0.893, 17.44], [0.992, 0.512, 19.529], [3.38, 1.558, 19.524], [4.413, 4.32, 18.507], [8.417, 7.551, 16.725], [1.637, 5.785, 20.176], [6.006, 4.687, 17.171], [4.417, 7.135, 13.897], [10.208, 4.16, 15.66], [3.282, 10.198, 16.662], [7.745, 1.93, 14.874], [5.054, 5.987, 20.603], [3.114, 5.084, 12.586]]}, "notes_on_the_results": {"known_limit": "Where our DFT code holds a lanthanide's 4f shell in the core, it uses pslibrary's PAW files with an added f projector. That projector was set by agreement with VASP, so a repeat in VASP isn't wholly independent. "}, "run_times": ["melt and quench of 2 cells with the learned potential PET-MAD, 64 runs (170 atoms): 2,266 to 6,085 s each on 4 vCPUs (AMD EPYC, Intel Xeon).", "r²SCAN relaxation in our DFT code, 127 runs (170 atoms): 151 to 2,371 s each on 16 vCPUs (AMD EPYC, Intel Xeon).", "HSE06 single point in our DFT code, 4 runs (170 atoms): 523 to 592 s each on 16 vCPUs (AMD EPYC)."]}